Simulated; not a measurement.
{"formula": "ScVPd6", "space_group": "P4/mmm", "property": "magnetic moments under pressure", "method": {"name": "r²SCAN, from cells of slightly less and more volume with the shape and atoms relaxed, at 0 K", "program": "dft", "known_error": "In our tests of r²SCAN on three strongly magnetic metals, the net moment's fall with pressure was within 12% of the measured one in two of them, but three times too small in YFe₂, and in 29 crystals whose d ln m/d ln V was 1 or more, another meta-GGA found no magnetic order in half, and typically differed by a factor of two in the rest."}, "notes": ["The remaining notes are on the crystal's structure and ground state.", "r²SCAN can give a metal moments that are too large, or that the real one lacks, and can choose the wrong order."], "values": {"log_moment_slope_with_log_volume": 2.24, "hydrostatic_bulk_modulus_GPa": 170}, "structure": {"cell": {"a": 3.913, "c": 7.888}, "sites": [["Sc", "1a", 0, 0, 0], ["V", "1b", 0, 0, 0.5], ["Pd", "1c", 0.5, 0.5, 0], ["Pd", "1d", 0.5, 0.5, 0.5], ["Pd", "4i", 0, 0.5, 0.2585]], "relaxed_in": "r²SCAN", "starting_structure": "a calculated one from the Alexandria database"}, "ground_state": {"method": "r²SCAN", "program": "dft", "energy_above_hull_meV_per_atom": 0, "magnetic_order": "antiferromagnetic"}, "notes_on_the_results": {"notes": ["With 2% less and more volume (steps of 0.02 in ln V), and the shape and atoms relaxed, in the same magnetic order, the pressure changes by +3.58 and −3.23 GPa, which is a bulk modulus of 170 GPa. Each 1% of volume changes a by 0.33% and c by 0.35%.", "The integral of the spin density's size, which is 0.26 μB per atom, changes by −4.61% when squeezed and by +4.33% when stretched, so d ln m/d ln V is 2.24."]}, "run_times": {"this_property": ["r²SCAN relaxation in a fixed cell, 5 runs (16 atoms, 392 k-points, spin-polarised): from 28 s (1 step) to 42 s (3 steps) on 16 vCPUs (AMD EPYC), summing to 2.9 min."]}}